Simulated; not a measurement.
{"formula": "Ta2CrAl3", "space_group": "R-3m", "property": "optical response and colour of a metal", "method": {"name": "r²SCAN", "program": "dft", "known_error": "In our tests on 21 metals, its reflectance near 633 nm missed the measured one by 4 percentage points in the median, but by 19 to 28 in copper, TiN and AuAl₂, and in an earlier test by 38 in VN."}, "notes": ["The spectrum is that of independent particles, without local fields or spin–orbit coupling. The free electrons' damping isn't calculated, but taken as 0.1 eV. The transitions between bands are smeared by 0.1 eV, and their lifetimes, which would smooth peaks and dips, are left out.", "A reflectance is a flat surface's at normal incidence, and the colour is that of its mirror reflection in daylight. They and ε are means over polarisations. The film is free-standing and has that mean ε, and the sunlight is AM1.5G. The sphere is far smaller than the wavelength, and a value for a range is a mean over photon energy.", "These are the figures of the magnetic order that is given, and can change much with that order. The plasma energy and colour can be far off if the moments are false. Its magnetic order, with its orbitals, has less symmetry than the structure, and so adds to any difference between polarisations. Domains, or warmth, would average that part out.", "The lowest plasmon is taken as the first energy at which ε₁ rises through zero with an ε₂ under 2, or under 5 if that zero is sharp. The strongest peak of energy loss can lie far higher. Over 8 eV ε₁ often grazes zero, so the plasmon can be many eV wide, and another zero could have counted. Its energy hasn't been tested against measurement.", "The remaining notes are on the crystal's structure and ground state.", "r²SCAN puts the magnetic metals Cr, Fe and Co too low in energy beside many of their compounds, so one that has been made can seem unstable, most of all where that element is among its competing phases.", "r²SCAN can give a metal moments that are too large, or that the real one lacks, and can choose the wrong order."], "values": {"unscreened_plasma_energy_of_free_electrons_eV": 2.56, "polarisation_of_plasmon_and_onset": "along c", "lowest_plasmon_eV": 19.04, "interband_onset_eV": null, "reflectance_percent": {"450 nm": 52, "550 nm": 54, "633 nm": 55, "650 nm": 55}, "permittivity_at_633_nm": {"ε1": 5.9, "ε2": 26}, "interband_ε2": {"0.5 eV": 54, "0.75 eV": 46, "1 eV": 28, "1.25 eV": 27, "1.5 eV": 26, "2 eV": 26, "3 eV": 15, "5 eV": 8.8}, "colour_CIELAB": {"L*": 79, "a*": 0, "b*": 2, "C*": 2}, "sunlight_absorbed_by_an_opaque_piece_percent": 45, "daylight_through_a_10_nm_film_percent": 19, "width_of_hyperbolic_range_eV": null, "absorption_of_a_small_sphere_in_water_um2_per_um3": {"400 to 700 nm": 12, "700 to 1350 nm": 4.4}, "mean_interband_ε2_from_800_to_2500_nm": 35}, "structure": {"cell": {"a": 5.113, "c": 12.274}, "sites": [["Ta", "6c", 0, 0, 0.3757], ["Cr", "3a", 0, 0, 0], ["Al", "9d", 0.5, 0, 0.5]], "relaxed_in": "r²SCAN", "starting_structure": "a calculated one from the Alexandria database"}, "ground_state": {"method": "r²SCAN", "program": "dft", "energy_above_hull_meV_per_atom": 28, "magnetic_order": "antiferromagnetic"}, "notes_on_the_results": {"notes": ["The free electrons' plasma energy is 2.56 eV (2.4 across c and 2.9 along c). The plasmon is given for light polarised along c, where the crystal conducts best. That polarisation's ε₁ first rises through zero at 0.49 eV, but with an ε₂ of 69 that is too damped to count as a plasmon. The lowest zero that is sharp, or has little loss, is the plasmon at 19.04 eV.", "Up to 8 eV, the mean ε₂ of the transitions between bands has a local peak of 12 at 7.0 eV. For light polarised along c, the ε₂ of the transitions between bands is already over 1 at 0.3 eV, the lowest energy that is looked at, so no onset is given. A clear window, in which it stays under 1 just above the plasmon, is looked for only where the plasmon lies under 5 eV.", "At 633 nm, depending on the polarisation, the reflectance runs from 53 to 56%, a contrast of 3 points.", "The absorption of a small sphere of it in water has no strong, clear peak between 0.5 and 5 eV, but rises to 55 μm² per μm³ by 5 eV. The sphere's plasmon needs ε₁ near −3.5 and a small ε₂.", "From 2.91 eV to 3.75 eV, ε₁ is negative for one polarisation and positive for another, and that is the widest of several such stretches. But to count as hyperbolic it has to be larger in size than ε₂ in both, and no such range is 0.05 eV wide. Within that stretch it comes nearest at 3.40 eV, where ε is 0.09 + 14i across c and −1.3 + 15i along c.", "The order of its spins splits polarisations that the structure makes alike, so its contrast between polarisations and any hyperbolic range may owe something to that order, and aren't given as values."]}, "run_times": {"this_property": ["r²SCAN single point with independent-particle optics (12 atoms, 480 k-points, 240-point k-mesh for the optics, 137 bands, k·p interpolation between the k-points, spin-polarised): 62 s on 16 vCPUs (AMD EPYC)."]}}